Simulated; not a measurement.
{"formula": "Ba3Y2O6", "space_group": "I4/mmm", "property": "point defect", "of": {"defect": "N on O's site", "site": ["O", "4e", 0, 0, 0.3001]}, "method": {"name": "r²SCAN supercell at one k-point, searched from several starting structures in PBEsol, relaxed in VASP, given its energies by single points in our DFT code, corrected for its size, and set against HSE06's band edges", "program": "VASP 6.6.1 for the supercells' structures, with our DFT code for their energies, our DFT code for the band edges and the permittivity, and pydefect 0.10.1 for the correction", "known_error": "Twenty-four acceptors' levels were 0.26 eV from measured ones on average, and mostly too deep; formation energies were 0.5 eV off for Schottky and Frenkel pairs, nearly all in halides, and a like calculation of neutral oxygen vacancies was 0.8 eV off. All those tests but the oxygen vacancies' had VASP's energies for the supercells, and not our DFT code's. The cells weren't relaxed again in our DFT code, which would usually change the energies only slightly. A capture's relaxation and emission peak are more sensitive to that."}, "notes": ["The remaining notes are on the crystal's structure and ground state.", "The gap in r²SCAN is typically 20 to 30% too narrow, by our tests."], "caution": "Some of these results are doubtful; see the notes after them.", "values": {"host_band_gap_eV": 3.99, "stable_charges": null, "transition_levels": [{"charges": "+3/+2", "above_valence_band_eV": null, "below_conduction_band_eV": null}, {"charges": "+2/+1", "above_valence_band_eV": null, "below_conduction_band_eV": null}, {"charges": "+1/0", "above_valence_band_eV": null, "below_conduction_band_eV": null}, {"charges": "0/-1", "above_valence_band_eV": null, "below_conduction_band_eV": null}], "formation_energy_with_fermi_level_at_valence_band_top_eV": {"+3": null, "+2": null, "+1": null, "0": 1.75, "-1": 3.62}, "formation_energy_with_fermi_level_in_mid_gap_eV": 1.62, "growth_for_these_energies": {"favours_the_defect": "most", "chemical_potentials_from_elements_at_0_K_eV": {"N": -1.03, "O": -4.6}, "in_equilibrium_with": ["the phases into which the crystal would decompose, in its place", "N₂ gas at 1000 K and 1 bar", "solid BaO from the Materials Project", "solid BaY₂O₄ from the Materials Project", "solid YN from the Materials Project"]}, "unpaired_electrons": {"+3": null, "+2": null, "+1": null, "0": 1, "-1": 0}, "capture_of_a_carrier": {"charge_before": 0, "captures": "electron", "zero_phonon_line_eV": 2.12, "relaxation_energy_eV": 0.98, "mean_phonon_energy_meV": 36, "huang_rhys_factor": 27.4, "classical_barrier_to_nonradiative_capture_eV": 0.33, "emission_peak_if_radiative_eV": 1.14, "emission_width_at_300_K_eV": 0.57}}, "structure": {"cell": {"a": 4.374, "c": 21.475}, "sites": [["Ba", "2a", 0, 0, 0], ["Ba", "4e", 0, 0, 0.1828], ["Y", "4e", 0, 0, 0.3987], ["O", "4e", 0, 0, 0.3001], ["O", "8g", 0, 0.5, 0.0826]], "relaxed_in": "r²SCAN", "starting_structure": "a calculated one from the Materials Project"}, "ground_state": {"method": "r²SCAN", "program": "our DFT code", "energy_above_hull_meV_per_atom": 48, "magnetic_order": "none"}, "notes_on_the_results": {"notes": ["Charges from +3 to −1 were calculated, in a supercell of 55 atoms whose images lie 9.8 Å apart. There, at one mean-value k-point, away from Γ, VASP relaxed 19 defect structures with PBEsol, and then, with r²SCAN, the best at each charge that the defect held. A relaxation stops, often at its first step in the second functional, once it is predicted to gain under 4 meV more in the first or 8 meV in the second, and that gain is counted. One that runs out of steps may have up to 50 meV left. The size correction (after Kumagai and Oba) uses a static permittivity of 21 to 59 by axis. Of two sites it is on the one that is lowest at a charge of −1, by 0.25 eV in PBEsol. Its other charges were started only there, and on another site its levels may differ.", "Aligned by the mean electrostatic potential, HSE06's valence-band top lies 0.74 eV below r²SCAN's, and its conduction-band bottom 0.34 eV above r²SCAN's, whose gap is 2.91 eV with the supercell's settings. Unless it is said below, a deep level stays put while those edges move, so its depth changes by that edge's shift.", "The formation energies and levels are from single points in our DFT code with r²SCAN, at the same k-point, on the structures that VASP relaxed: the perfect cell's and the defect's at charges of +3, +2, +1, 0 and −1. The elements' energies are our DFT code's too, as the chemical potentials are. The structures, the spins, the orbitals that decide which states count and the relaxation that follows a capture are VASP's. So are r²SCAN's own gap and band edges above.", "At a charge of −1, it has 1 Y at 2.17 Å and 1 Ba at 2.63 Å, where O had 1 Y at 2.12 Å and 1 Ba at 2.52 Å. At a charge of 0, with one unpaired electron and 87% of the atoms' spin on one N, it has 1 Y at 2.25 Å and 1 Ba at 2.66 Å, where O had 1 Y at 2.12 Å and 1 Ba at 2.52 Å. At a charge of +1, it has 1 O at 1.54 Å, 1 Y at 2.23 Å and 1 Ba at 2.64 Å, where O had 1 Y at 2.12 Å and 1 Ba at 2.52 Å, and lies 1.0 Å off the site, and one O atom has moved 1.2 Å towards the defect's site. At a charge of +2, with one unpaired electron and 64% of the atoms' spin on one N, it has 1 O at 1.39 Å and 1 Y at 2.31 Å, where O had 1 Y at 2.12 Å and 1 Ba at 2.52 Å (of which 1 Ba is now 2.87 Å away), and lies 1.1 Å off the site, and one O atom has moved 1.2 Å towards the defect's site. At a charge of +3, with two unpaired electrons and 90% of the atoms' spin on one N and one O, it has 1 O at 1.28 Å, where O had 1 Y at 2.12 Å and 1 Ba at 2.52 Å (of which 1 Ba is now 2.98 Å away and 1 Y is now 2.50 Å away), and lies 1.0 Å off the site, and one O atom has moved 1.4 Å towards the defect's site.", "These energies put the crystal 48 meV per atom above its competing phases of other formulas, so it is taken as level with them, which narrows the chemical potentials' range or fixes them.", "At a charge of 0 the defect can capture an electron from the conduction-band bottom, which frees 2.12 eV. The atoms then move, by 4.9 amu^½ Å in mass-weighted distance, and give 0.98 eV to phonons, so the emission peaks at 1.14 eV. Of that relaxation, 0.45 eV is the correction for the cell's size, mostly for the ions' polarisation beyond it. The motion and its forces are only those within the cell. By the forces that set off that motion, the phonons' mean energy is 36 meV, and so the Huang–Rhys factor is 27. That makes the band 0.44 eV wide at half its height in the cold, and 0.57 eV at 300 K. The two states' parabolas cross 0.33 eV up, which is the classical barrier to capture without light. Any error in HSE06's gap passes into these energies. Stiff modes rule the phonons' mean energy, so the Huang–Rhys factor is a lower bound. In our tests in GaN, this method's emission peaks were 0.15 to 0.9 eV too low.", "N₂ and O₂ are taken as no richer than at 1000 K and 1 bar, and all else is at 0 K. With the Fermi level near enough to the valence-band top, or less than 0.37 eV below the conduction-band bottom, its energy is below zero, so it would form until it had pushed the Fermi level back.", "The charges +1 and 0 came out stable by no more than this method's error, so they may not all be stable. No charge more positive than +3 was calculated, though it may reach one, so a level may be missing, and the formation energy too high. Each charge's spin was chosen at a k-point that splits degenerate levels, and in PBEsol unless another came close there, so a higher one may be the true one. Only the nearest neighbours are listed, so longer bonds may be left out. HSE06 often makes so wide a gap too narrow, by a few tenths of an eV or, in the widest, by over 2 eV, so levels may lie further from one edge or both than is given, and one just inside the true gap may be missed. The edges' error also passes into the formation energies of charged states, and of those with a shallow or localised carrier.", "With two or more holes, this defect may have a lower structure than the search found, since the atoms around it can then bond or move in more ways than were tried. So the values that this is likeliest to change aren't given, and the others are for the structures that were found.", "The remaining notes are on the crystal's structure and ground state.", "Learned potentials relaxed some other structures of this formula and put them higher, and DFT didn't calculate them, so one may still be lower."]}, "run_times": {"this_property": ["Our DFT code, r²SCAN single point, 7 runs: from 3 s (11 atoms, 64 k-points) to 90 s (55 atoms, 1 k-point, spin-polarised, charged cell) on 4 vCPUs, summing to 4.1 min.", "Our DFT code, HSE06 single point (11 atoms, 64 k-points): 11 min on 16 vCPUs (AMD EPYC).", "Our DFT code, r²SCAN single point with band energies (11 atoms, 147 k-points, bands at 4 k-points): 9 s on 4 vCPUs (AMD EPYC).", "Our DFT code, r²SCAN DFPT Γ-point phonons, permittivity and Born charges with their ground state (11 atoms, 72 k-points, further k-points of its own for the field's response): 20 s on 16 vCPUs (AMD EPYC).", "pydefect, finite-size charge corrections, 22 runs: 2 to 4 s each on 4 vCPUs (AMD EPYC), summing to 57 s.", "Its runs, timed or not, include those on the perfect crystal, and any on an element, but not those behind its hull of competing phases."]}}